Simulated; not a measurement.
{"formula": "Li8PbSn2", "space_group": "R-3m", "property": "orbital make-up of the electronic states", "method": {"name": "r²SCAN, with Löwdin's projections of the states", "program": "our DFT code", "known_error": "In our tests on 61 crystals, our DFT code and VASP agreed within 0.05 eV on a centre and 1 point on a share nine times in ten, but another choice of orbitals often changes a share by 10 to 60% of itself, and typically moves a centre by 0.1 eV, or by 0.3 for an early metal's d and 0.7 for a metal's p."}, "notes": ["Our DFT code projects the states on free atoms' orbitals, made orthogonal by Löwdin's method, and our own script averages over energy, so counts and shares are approximate.", "A shell's centre is the mean energy of the middle 80% of its filled states, over all its element's atoms, and its marks are the means around their 10% and 90% points. Its count includes its share of the bonds, so a formally empty shell has one too.", "Energies are from the Fermi level, and states are counted down to −17 eV. A shell may have gaps between its marks, so its centre is a mean and needn't be a level. Weight in a distant band can pull a mark far out, and the centre too.", "Densities of states are of both spins, and are converged to about 5%, except beside narrow peaks and in dips. Those at the Fermi level are averaged over about 0.1 eV, so beside a steep edge they take in its tail.", "The rest of the states lies in shells that aren't named, such as most elements' outer s, or in no orbital, as between the atoms. Most metals' empty p shells aren't projected on, so their neighbours' counts and shares take in part of that weight.", "These states are calculated without spin–orbit coupling, which would split Pb 6p and Sn 5p."], "values": {"filled_shells": {"Pb 6s": {"electrons_per_atom": 1.6, "centre_eV": -8.43, "lower_mark_eV": -8.8, "upper_mark_eV": -6.2}, "Pb 6p": {"electrons_per_atom": 4.0, "centre_eV": -1.44, "lower_mark_eV": -2.8, "upper_mark_eV": -0.4}, "Sn 5s": {"electrons_per_atom": 1.5, "centre_eV": -7.23, "lower_mark_eV": -8.6, "upper_mark_eV": -4.0}, "Sn 5p": {"electrons_per_atom": 3.7, "centre_eV": -1.98, "lower_mark_eV": -3.9, "upper_mark_eV": -0.6}}, "states_at_the_fermi_level_per_eV_per_atom": 0.18, "mean_states_per_eV_per_atom_in_ranges_from_the_fermi_level": {"−1.5 to 0 eV": 0.34, "−0.3 to 0 eV": 0.2, "0 to 0.3 eV": 0.18, "0 to 1.5 eV": 0.14}, "shares_at_the_fermi_level_percent": {"Sn 5p": 48, "Pb 6p": 34, "Sn 5s": 1, "Pb 6s": 1, "the rest": 16}, "states_at_the_fermi_level_per_eV_per_atom_of_its_element": {"Pb 6s": 0.015, "Pb 6p": 0.68, "Sn 5s": 0.015, "Sn 5p": 0.48}}, "structure": {"cell": {"a": 4.685, "c": 31.629}, "sites": [["Li", "6c", 0, 0, 0.089], ["Li", "6c", 0, 0, 0.1778], ["Li", "6c", 0, 0, 0.2712], ["Li", "6c", 0, 0, 0.3635], ["Pb", "3a", 0, 0, 0], ["Sn", "6c", 0, 0, 0.4546]], "relaxed_in": "r²SCAN", "starting_structure": "a calculated one from the Open Quantum Materials Database"}, "ground_state": {"method": "r²SCAN", "program": "our DFT code", "energy_above_hull_meV_per_atom": 0, "magnetic_order": "none"}, "notes_on_the_results": {"notes": ["Within 1.5 eV of the Fermi level the density of states, per eV and atom and averaged over about 0.1 eV, is highest (0.42) at −1.10 eV. Within 1.5 eV of the Fermi level it is lowest (0.077) at +1.10 eV."]}, "run_times": {"this_property": ["Our DFT code, r²SCAN single point with density of states (11 atoms, 9×9×9 k-mesh, 16×16×16 k-mesh for the density of states): 51 s on 16 vCPUs (Intel Xeon)."]}}